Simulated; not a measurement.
{"formula": "TiVF6", "space_group": "Fm-3m", "property": "orbital make-up of the electronic states", "method": {"name": "r²SCAN+U (U = 1.4 eV on Ti and 1 eV on V), with Löwdin's projections of the states", "program": "our DFT code", "known_error": "In our tests on eleven compounds of Cr to Ni, VASP's U, which acts on other orbitals than our DFT code's, gave the d states 1 to 9 points more of the valence edge, in one made the lowest empty state another band's, and moved the d states' centre up by up to 0.4 eV and the anion's p down by up to 0.6 in the five where those were compared, while another choice of orbitals often changes a share by 10 to 60% of itself."}, "notes": ["Our DFT code projects the states on free atoms' orbitals, made orthogonal by Löwdin's method, and our own script averages over energy, so counts and shares are approximate.", "A shell's centre is the mean energy of the middle 80% of its filled states, over all its element's atoms, and its marks are the means around their 10% and 90% points. Its count includes its share of the bonds, so a formally empty shell has one too.", "What a shell has below the lowest energy that is counted, as in the 2s bands of N, O and F, is left out, so its count can be short.", "Energies are from the valence-band top, and states are counted down to −12 eV. A shell may have gaps between its marks, so its centre is a mean and needn't be a level. Weight in a distant band can pull a mark far out, and the centre too.", "The U lowers the filled states of the shell that it acts on and raises the empty ones, so these figures depend on its size.", "The shares of the highest filled and the lowest empty state are means over any states that are degenerate with them. Those within 0.3 eV can differ, since a flatter band nearby can outweigh that state.", "The rest of the states lies in shells that aren't named, such as most elements' outer s, or in no orbital, as between the atoms. Most metals' empty p shells aren't projected on, so their neighbours' counts and shares take in part of that weight.", "The remaining notes are on the crystal's structure and ground state.", "In our tests on five chlorides and bromides, the gap in r²SCAN with a U was up to 1.5 eV too narrow. We have tested no fluoride, whose gap may be several eV too narrow.", "r²SCAN+U can choose the wrong magnetic order, or give one to a crystal that really has none."], "caution": "The crystal's structure or ground state is in some doubt; see the notes after the results.", "values": {"filled_shells": {"Ti 3d": {"electrons_per_atom": 1.7, "centre_eV": -6.72, "lower_mark_eV": -8.2, "upper_mark_eV": -1.1}, "V 3d": {"electrons_per_atom": 3.2, "centre_eV": -1.17, "lower_mark_eV": -7.0, "upper_mark_eV": 0.0}, "F 2p": {"electrons_per_atom": 5.6, "centre_eV": -6.24, "lower_mark_eV": -7.8, "upper_mark_eV": -5.0}}, "shares_within_0.3_eV_of_the_valence_band_top_percent": {"V 3d": 86, "F 2p": 9, "Ti 3d": 5, "the rest": 1}, "shares_within_0.3_eV_of_the_conduction_band_bottom_percent": {"Ti 3d": 76, "F 2p": 15, "V 3d": 5, "the rest": 3}, "shares_of_the_highest_filled_state_percent": {"V 3d": 89, "F 2p": 11}, "shares_of_the_lowest_empty_state_percent": {"Ti 3d": 81, "F 2p": 13, "the rest": 5}, "other_spins_edge_below_the_valence_band_top_eV": 4.72, "other_spins_edge_above_the_conduction_band_bottom_eV": 0.45, "top_and_bottom_have_opposite_spins": false}, "structure": {"cell": {"a": 7.827}, "sites": [["Ti", "4a", 0, 0, 0], ["V", "4b", 0.5, 0.5, 0.5], ["F", "24e", 0.2411, 0, 0]], "relaxed_in": "r²SCAN+U (U = 1.4 eV on Ti and 1 eV on V)", "starting_structure": "a guess, made by putting other elements into another crystal's structure, and relaxing or resizing it with learned potentials"}, "ground_state": {"method": "r²SCAN+U", "program": "our DFT code", "energy_above_hull_meV_per_atom": 0, "magnetic_order": "ferromagnetic", "kind_of_order_is_decided_in_this_method": false}, "notes_on_the_results": {"notes": ["The remaining notes are on the crystal's structure and ground state.", "The magnetic order is undecided, since the lowest states are too close to rank with confidence."]}, "run_times": {"this_property": ["Our DFT code, r²SCAN+U single point with density of states (8 atoms, 7×7×7 k-mesh, 12×12×12 k-mesh for the density of states, spin-polarised): 9 s on 16 vCPUs (AMD EPYC)."]}}